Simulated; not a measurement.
{"formula": "In2Sn7", "space_group": "P-31m", "property": "orbital make-up of the electronic states", "method": {"name": "r²SCAN, with Löwdin's projections of the states", "program": "our DFT code", "known_error": "In our tests on 61 crystals, our DFT code and VASP agreed within 0.05 eV on a centre and 1 point on a share nine times in ten, but another choice of orbitals often changes a share by 10 to 60% of itself, and typically moves a centre by 0.1 eV, or by 0.3 for an early metal's d and 0.7 for a metal's p."}, "notes": ["Our DFT code projects the states on free atoms' orbitals, made orthogonal by Löwdin's method, and our own script averages over energy, so counts and shares are approximate.", "A shell's centre is the mean energy of the middle 80% of its filled states, over all its element's atoms, and its marks are the means around their 10% and 90% points. Its count includes its share of the bonds, so a formally empty shell has one too.", "Energies are from the Fermi level, and states are counted down to −17 eV. A shell may have gaps between its marks, so its centre is a mean and needn't be a level. Weight in a distant band can pull a mark far out, and the centre too.", "Densities of states are of both spins, and are converged to about 5%, except beside narrow peaks and in dips. Those at the Fermi level are averaged over about 0.1 eV, so beside a steep edge they take in its tail.", "The rest of the states lies in shells that aren't named, such as most elements' outer s, or in no orbital, as between the atoms.", "These states are calculated without spin–orbit coupling, which would split In 5p and Sn 5p.", "The remaining notes are on the crystal's structure and ground state.", "r²SCAN puts grey tin, the reference for Sn, about 0.1 eV per atom too far below white tin, the metal (against the real difference in Mehl et al., arXiv:2010.07168). So a metal's formation energy can be about 0.1 eV too high for each Sn atom, as our fit to measured intermetallics also finds, with a wide scatter. That changes its energy above the hull only where elemental Sn is a competing phase."], "values": {"filled_shells": {"In 5s": {"electrons_per_atom": 1.4, "centre_eV": -4.4, "lower_mark_eV": -8.4, "upper_mark_eV": -0.9}, "In 5p": {"electrons_per_atom": 1.7, "centre_eV": -4.08, "lower_mark_eV": -9.2, "upper_mark_eV": -0.6}, "Sn 5s": {"electrons_per_atom": 1.7, "centre_eV": -6.44, "lower_mark_eV": -9.9, "upper_mark_eV": -1.8}, "Sn 5p": {"electrons_per_atom": 2.2, "centre_eV": -3.3, "lower_mark_eV": -8.4, "upper_mark_eV": -0.5}}, "states_at_the_fermi_level_per_eV_per_atom": 0.48, "mean_states_per_eV_per_atom_in_ranges_from_the_fermi_level": {"−1.5 to 0 eV": 0.49, "−0.3 to 0 eV": 0.55, "0 to 0.3 eV": 0.45, "0 to 1.5 eV": 0.52}, "shares_at_the_fermi_level_percent": {"Sn 5p": 64, "Sn 5s": 13, "In 5p": 12, "In 5s": 7, "the rest": 3}, "states_at_the_fermi_level_per_eV_per_atom_of_its_element": {"In 5s": 0.15, "In 5p": 0.27, "Sn 5s": 0.083, "Sn 5p": 0.39}}, "structure": {"cell": {"a": 5.816, "c": 8.353}, "sites": [["In", "2c", "1/3", "2/3", 0], ["Sn", "1a", 0, 0, 0], ["Sn", "6k", 0.3314, 0, 0.3346]], "relaxed_in": "r²SCAN", "starting_structure": "a calculated one from the Alexandria database"}, "ground_state": {"method": "r²SCAN", "program": "our DFT code", "energy_above_hull_meV_per_atom": 184, "magnetic_order": "none"}, "notes_on_the_results": {"notes": ["Within 1.5 eV of the Fermi level the density of states, per eV and atom and averaged over about 0.1 eV, is highest (0.59) at +0.90 eV. Within 1.5 eV of the Fermi level it is lowest (0.43) at the lower end of that range."]}, "run_times": {"this_property": ["Our DFT code, r²SCAN single point with density of states (9 atoms, 245 k-points, 1,352-point k-mesh for the density of states): 15 s on 16 vCPUs (AMD EPYC)."]}}